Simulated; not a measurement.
{"material": "amorphous Al₃O₃N", "defect": "O in place of N", "method": "These results are calculated by density functional theory, in the hybrid HSE06 unless a key names another functional. The film is modelled by 6 periodic cells, with no surface, which were chosen from 12 for a low energy and a wide gap. First the learned potential PET-MAD-S 1.6 quenched them from the melt at about 60 K/ps, with springs to keep hot anions from pairing. r²SCAN then aged each by keeping whichever of over 100 local disturbances lowered it, and r²SCAN+rVV10 relaxed it to zero stress. Plain r²SCAN then relaxed its atoms once more. Each site is a random N atom of a cell. The film only relaxes about the defect, and isn't melted or annealed with it, so an impurity that was there during growth may be bonded otherwise. Our plane-wave PAW DFT code relaxed each charge at fixed volume and spin, first in r²SCAN (500 eV) from distorted starts and from the neighbouring charges' structures, and then in HSE06 (450 eV) from the best of those, at the k-point (¼, ¼, ¼), with Γ too for the band edges. Spin–orbit coupling and zero-point motion are left out. Charged cells have Kumagai and Oba's correction, and vertical levels that of Gake et al., both in our own code, with the film's dielectric constants from perturbation theory in r²SCAN, at Γ in one to three of its cells.", "known_error": "In our tests, mostly on vacancies, H and main-group guests in oxides and nitrides, a site's thermodynamic level in HSE06 moved by 0.05 eV in VASP at the same structures (root mean square), by 0.2 in a cell four times as large, and by 0.2 with 60% more starts, which moved a mean of six sites by 0.1. Most hardly moved, and a few by 1 eV or more. Those starts moved HSE06's vertical levels by 0.4 eV, and formation energies in both HSE06 and r²SCAN by 0.2, apart from two sites in Si₃N₄. Where we compared them, HSE06's gaps of such cells lay from about 1.5 eV under measured ones (SiO₂ and AlN) to about 1 over (Nb₂O₅), so whether a level near an edge is in a real film's gap isn't settled.", "check_against_measurements": "We found no measured level of an identified defect in an amorphous nitride. In HSE06, eleven vertical levels in amorphous oxides were 0.9 eV from measured absorption, photoemission and detrapping energies (root mean square), which misses our bar of 0.6, though an absorption also has the attraction that these leave out. The error in a change was 1.2 eV, against 2.1 for predicting none. HSE06's thermodynamic levels in two silicate glasses failed against redox potentials in melts: under 80% of pairs were in order, and changes were worse than predicting none. A melt compensates each charge and these cells don't, and the errors follow the defect's charge, by about 1 eV for each unit.", "definitions": "A level is the Fermi level at which two relaxed charges are equal in energy, whatever barrier lies between them. A vertical level keeps the atoms of its first charge, and has no attraction between electron and hole. Each method's edges are its own highest filled and lowest empty levels of the same cell with nothing added. They can be tail states, and they and the film's own traps can lie on the miscoordinated atoms that a fast quench leaves. U is the level at which a charge gains an electron less that at which it loses one. It is given only at sites where every carrier is on or beside the defect, so its mean needn't be the difference of the mean levels. A carrier counts as spread if under about half of it lies in a sphere of 15 atoms' volume. So small a cell can't hold a shallow, hydrogen-like state. A state with no unpaired electron is spin-restricted. Each method has its own state of each charge, which is the lowest that it found, except that one with a spread carrier has to be 0.7 eV lower to count, and one with a carrier trapped elsewhere 0.5 eV. Charges that weren't tried can be lower, as the film itself can trap further carriers. A bond is any contact within 0.45 Å of the covalent radii's sum that no third atom bridges at over 80°. Formation energies have the Fermi level at the method's own valence edge, and exchange atoms with O₂ molecules and N₂ molecules. They leave out what the glass itself gained, where undoing the defect shows a gain. An atom's spin or share is that in its Voronoi cell.", "charges_tried": ["+1", "0", "−1"], "site": "3 of 6", "place_angstrom": [7.26, 4.31, 7.17], "bonds_of_the_N_that_was_there_in_r2scan": "Al at 1.80, Al at 1.85, Al at 1.86, Al at 1.97 Å", "the_host_cells_atoms_by_number_of_bonds_in_r2scan": {"Al": {"4": 30, "5": 18}, "N": {"4": 16}, "O": {"2": 2, "3": 42, "4": 4}}, "structure_before_relaxing_made_from_the_r2scan_host": {"lattice_angstrom": [[10.847, -0.147, 0.051], [-0.147, 10.408, 0.004], [0.052, 0.003, 10.588]], "positions_angstrom": {"Al1": [5.86, 2.33, 2.82], "Al2": [1.14, 2.17, 2.41], "Al3": [4.69, 9.88, 2.21], "Al4": [3.04, 9.25, 5.79], "Al5": [9.18, 1.27, 5.56], "Al6": [9.52, 7.9, 7.76], "Al7": [4.68, 2.75, 0.03], "Al8": [5.92, 0.43, 5.23], "Al9": [10.06, 4.05, 5.0], "Al10": [2.42, 0.37, 0.4], "Al11": [1.99, 4.56, 0.81], "Al12": [1.47, 9.47, 2.86], "Al13": [9.42, 0.14, 8.49], "Al14": [7.47, 4.76, 3.58], "Al15": [8.58, 6.96, 5.3], "Al16": [4.9, 5.18, 2.05], "Al17": [6.89, 4.05, 8.96], "Al18": [5.64, 7.98, 4.81], "Al19": [2.44, 7.37, 8.73], "Al20": [6.34, 5.87, 6.72], "Al21": [0.89, 0.47, 5.05], "Al22": [10.2, 4.46, 2.13], "Al23": [5.68, 1.52, 8.08], "Al24": [4.37, 9.82, 9.83], "Al25": [8.96, 5.16, 7.71], "Al26": [10.89, 2.48, 7.29], "Al27": [6.15, 7.39, 1.9], "Al28": [7.28, 9.1, 10.59], "Al29": [8.81, 2.18, 2.23], "Al30": [2.03, 5.33, 3.52], "Al31": [9.88, 5.41, 10.22], "Al32": [7.65, 1.55, 0.05], "Al33": [7.11, 3.13, 5.82], "Al34": [10.86, 2.39, 10.4], "Al35": [1.05, 7.64, 5.66], "Al36": [4.49, 4.1, 4.77], "Al37": [3.51, 6.43, 6.39], "Al38": [8.67, 9.84, 3.88], "Al39": [9.2, 7.65, 2.17], "Al40": [1.35, 4.98, 6.85], "Al41": [6.47, 8.73, 7.71], "Al42": [3.14, 1.87, 6.47], "Al43": [3.14, 7.53, 0.86], "Al44": [1.42, 9.88, 8.01], "Al45": [0.61, 7.22, 1.1], "Al46": [10.03, 10.27, 1.04], "Al47": [3.24, 3.97, 8.44], "Al48": [5.34, 6.79, 9.55], "N49": [9.84, 6.17, 1.33], "N50": [2.04, 6.25, 1.81], "N51": [10.41, 4.31, 6.87], "N52": [2.11, 8.34, 7.2], "N53": [4.8, 6.65, 0.9], "N54": [2.94, 9.36, 1.62], "N55": [2.71, 5.7, 8.02], "N56": [0.28, 4.31, 0.18], "N57": [1.93, 5.99, 5.39], "N58": [0.84, 1.2, 0.79], "N59": [6.37, 2.37, 9.6], "N60": [6.18, 3.52, 4.22], "N61": [-0.07, 8.85, 1.8], "N62": [8.71, -0.05, 10.26], "N63": [1.57, 9.09, 4.64], "O64": [4.05, 1.11, 0.27], "O65": [1.88, 3.29, 7.37], "O66": [5.08, 3.45, 1.61], "O67": [7.68, 0.53, 4.61], "O68": [6.18, 9.21, 5.92], "O69": [4.01, 10.74, 5.91], "O70": [8.46, 3.96, 2.39], "O71": [9.21, 0.36, 2.44], "O72": [1.53, 0.82, 3.41], "O73": [4.01, 7.81, 5.34], "O74": [1.78, 0.65, 6.67], "O75": [6.71, 6.66, 5.12], "O76": [5.5, 5.04, 9.3], "O77": [10.02, 6.49, 8.78], "O78": [7.69, 8.11, 1.38], "O79": [3.37, 2.87, 5.1], "O80": [7.11, 1.71, 1.76], "O81": [9.13, 1.43, 7.29], "O82": [5.59, 9.62, 0.63], "O83": [3.95, 8.03, 9.59], "O84": [6.5, 5.83, 2.6], "O85": [10.93, 1.62, 8.85], "O86": [5.53, 8.53, 3.12], "O87": [6.33, 1.68, 6.46], "O88": [3.89, 5.17, 3.5], "O89": [9.89, 10.2, 5.06], "O90": [8.23, 9.2, 7.74], "O91": [0.24, 4.96, 3.65], "O92": [4.14, 2.42, 7.94], "O93": [1.62, 7.53, 10.26], "O94": [5.42, 7.16, 7.59], "O95": [10.42, 2.67, 2.74], "O96": [10.18, 7.5, 6.08], "O97": [-0.25, 9.47, 8.3], "O98": [6.72, 7.94, 9.44], "O99": [3.24, 3.76, 10.23], "O100": [8.67, 2.87, 5.01], "O101": [8.14, 6.7, 7.09], "O102": [2.55, 10.19, 9.34], "O103": [8.51, 4.61, 9.43], "O104": [8.79, 5.36, 4.62], "O105": [0.13, 2.18, 5.47], "O106": [5.47, 10.18, 8.47], "O107": [4.74, 5.15, 6.16], "O108": [8.63, 8.07, 3.82], "O109": [5.2, 0.76, 3.4], "O110": [9.16, 2.33, 0.44], "O111": [2.15, 3.59, 2.28], "O112": [7.26, 4.31, 7.17]}}, "gap_in_hse06_ev": 4.9, "gap_in_r2scan_ev": 3.96, "levels": [{"charges": "+1/0", "above_valence_edge_in_hse06_ev": 4.92, "below_conduction_edge_in_hse06_ev": -0.02, "above_valence_edge_in_r2scan_ev": 4.14, "notes_on_hse06": ["Here it lies above the conduction edge, so charge 0 is at best metastable.", "Here a carrier lies mainly on the film's atoms beyond the defect's first neighbours at charge 0, in a trap that the film has anyway or that the defect made."]}, {"charges": "0/−1", "above_valence_edge_in_hse06_ev": 4.29, "below_conduction_edge_in_hse06_ev": 0.61, "above_valence_edge_in_r2scan_ev": 3.67, "notes_on_hse06": ["Here a carrier lies mainly on the film's atoms beyond the defect's first neighbours at charge 0 and −1, in a trap that the film has anyway or that the defect made."]}, {"charges": "+1/−1", "above_valence_edge_in_hse06_ev": 4.6, "below_conduction_edge_in_hse06_ev": 0.29, "above_valence_edge_in_r2scan_ev": 3.9, "notes_on_hse06": ["Here a carrier lies mainly on the film's atoms beyond the defect's first neighbours at charge −1, in a trap that the film has anyway or that the defect made."]}], "states_in_hse06": [{"charge": "+1", "unpaired_electrons": 0, "lowest_of_the_charges_tried_at_fermi_levels": "below 4.60 eV", "formation_energy_in_hse06_ev": -5.93, "formation_energy_in_r2scan_ev": -5.21, "correction_included_in_hse06_ev": 0.2, "bonds_of_the_added_O": "Al at 1.77, Al at 1.84, Al at 1.94, Al at 2.25 Å", "unpaired_electrons_tried_in_either_method": [0], "starts": {"HSE06": 1, "r²SCAN": 9}, "largest_force_ev_per_angstrom": 0.048, "relaxed_positions_of_atoms_that_moved_over_0.15_angstrom": {"Al20": [6.29, 5.9, 6.94], "Al25": [9.18, 5.26, 7.72], "O76": [5.85, 5.3, 8.91], "O94": [5.35, 7.33, 7.55], "O103": [8.64, 4.54, 9.31]}}, {"charge": "0", "unpaired_electrons": 1, "carriers": "some trapped elsewhere in the film", "formation_energy_in_hse06_ev": -1.02, "formation_energy_in_r2scan_ev": -1.08, "bonds_of_the_added_O": "Al at 1.77, Al at 1.86, Al at 1.95, Al at 2.22 Å", "atoms_with_most_spin": [{"atom": "Al32", "spin": 0.3, "from_the_added_atom_angstrom": 4.5, "bonds": "O at 1.78, O at 1.84, N at 1.97, N at 2.15 Å"}, {"atom": "Al28", "spin": 0.16, "from_the_added_atom_angstrom": 6.1, "bonds": "O at 1.75, O at 1.79, N at 1.84, O at 1.93 Å"}, {"atom": "N62", "spin": 0.15, "from_the_added_atom_angstrom": 5.7, "bonds": "Al at 1.84, Al at 1.88, Al at 1.88, Al at 2.15 Å"}], "other_minima": [{"uncorrected_energy_over_this_in_hse06_ev": 0.12, "unpaired_electrons": 1}, {"uncorrected_energy_over_this_in_hse06_ev": 0.77, "unpaired_electrons": 1, "carriers": "on or beside the defect"}], "unpaired_electrons_tried_in_either_method": [1], "starts": {"HSE06": 4, "r²SCAN": 14}, "largest_force_ev_per_angstrom": 0.013, "relaxed_positions_of_atoms_that_moved_over_0.15_angstrom": {"Al20": [6.29, 5.93, 6.96], "Al25": [9.16, 5.26, 7.72], "Al28": [7.32, 9.25, 10.58], "Al48": [5.37, 6.94, 9.51], "N59": [6.3, 2.52, 9.58], "N62": [9.0, -0.17, 10.29], "O76": [5.9, 5.37, 8.88], "O82": [5.49, 9.45, 0.72], "O94": [5.34, 7.36, 7.55], "O98": [6.7, 8.11, 9.42], "O103": [8.64, 4.57, 9.31]}}, {"charge": "−1", "unpaired_electrons": 0, "carriers": "some trapped elsewhere in the film", "lowest_of_the_charges_tried_at_fermi_levels": "above 4.60 eV", "formation_energy_in_hse06_ev": 3.27, "formation_energy_in_r2scan_ev": 2.6, "correction_included_in_hse06_ev": 0.33, "bonds_of_the_added_O": "Al at 1.77, Al at 1.85, Al at 1.96, Al at 2.25 Å", "shortest_new_or_shortened_unbridged_contacts_between_the_films_cations": ["Al28–Al32 at 2.54 Å"], "trapped_pairs": [{"what": "a pair of electrons", "mainly_on": [{"atom": "Al32", "share": 0.28, "from_the_added_atom_angstrom": 4.5, "bonds": "O at 1.83, O at 1.84, N at 1.94, Al at 2.54 Å"}, {"atom": "N62", "share": 0.25, "from_the_added_atom_angstrom": 6.3, "bonds": "Al at 1.78, Al at 1.82, Al at 1.85 Å"}, {"atom": "Al28", "share": 0.17, "from_the_added_atom_angstrom": 6.1, "bonds": "O at 1.79, N at 1.82, O at 1.83, Al at 2.54 Å"}]}], "other_minima": [{"uncorrected_energy_over_this_in_hse06_ev": 0.11, "unpaired_electrons": 0}], "unpaired_electrons_tried_in_either_method": [0, 2], "starts": {"HSE06": 2, "r²SCAN": 30}, "largest_force_ev_per_angstrom": 0.03, "relaxed_positions_of_atoms_that_moved_over_0.15_angstrom": {"Al13": [9.63, 0.11, 8.5], "Al20": [6.3, 5.95, 6.98], "Al25": [9.18, 5.28, 7.73], "Al27": [6.09, 7.66, 1.71], "Al28": [7.7, 9.31, 10.43], "Al29": [8.77, 2.11, 2.08], "Al32": [7.38, 1.4, -0.02], "Al41": [6.46, 8.9, 7.72], "Al46": [10.22, 10.1, 1.07], "Al47": [3.12, 3.9, 8.43], "Al48": [5.4, 6.98, 9.52], "N59": [6.23, 2.56, 9.58], "N61": [-0.02, 8.75, 2.02], "N62": [9.61, -0.77, 10.13], "O76": [5.93, 5.41, 8.89], "O82": [5.37, 9.35, 0.8], "O84": [6.52, 6.0, 2.56], "O94": [5.36, 7.4, 7.57], "O97": [-0.12, 9.52, 7.79], "O98": [6.71, 8.18, 9.45], "O103": [8.65, 4.57, 9.32], "O106": [5.34, 10.27, 8.42], "O110": [9.04, 2.11, 0.28]}}]}